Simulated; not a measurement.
{"formula": "MgSnSb2", "space_group": "I-42d", "property": "lattice thermal conductivity", "of": {"temperature_K": 600}, "method": {"name": "the phonons' Boltzmann equation with three-phonon, four-phonon and isotope scattering, and wave-like tunnelling between branches, on forces from r²SCAN+rVV10", "program": "The DFT code, phono3py 4.13 and FourPhonon 1.3, with our own scripts for the force constants", "known_error": "In our test of r²SCAN near 300 K on 44 crystals that are bonded in three dimensions, it lay typically 13% above single crystals' measured values and 50% above polycrystals', and one in ten was off by a factor of 2."}, "notes": ["The crystal is taken as perfectly ordered, and any mixing of its elements on one kind of site, as in a solid solution, would usually lower the conductivity, and greatly if their masses differ widely.", "The conductivity is a mean over directions, for the perfect lattice as it is at 0 K, whether or not that survives to this temperature.", "The force constants were fitted to the forces in 140 randomly displaced supercells, with Born charges found by perturbation theory with r²SCAN.", "The strongest bonds set the cubic forces' share, which says little of a loosely held atom.", "The carriers' medians are weighted by the heat that each mode carries, and that of the free path needn't be the product of the other two. These medians follow whichever modes still carry the heat, so more scattering can raise them.", "Branches are counted from the lowest at each wavevector.", "The phonons' mesh has 1,210 wavevectors, and a listed mode's share of the heat is that of all its equivalent wavevectors together. The modes nearest Γ also stand for the longer waves that the mesh misses, so their shares, and those of the lowest frequencies, depend on the mesh. The four-phonon rates are sampled at random, so the lifetime and share of a mode that is scattered mostly that way can be far off.", "Tunnelling between branches is in the conductivity, and is left out of the shares of the heat and of the medians.", "The grains' walls are taken to scatter every phonon.", "Wavevectors q are in the reciprocal axes of the conventional cell.", "The values leave out spin–orbit coupling.", "The remaining notes are on the crystal's structure and ground state.", "Without spin–orbit coupling, a narrow gap in r²SCAN+rVV10 of a compound of Sb, Te, Hg or Tl can be too wide as well as too narrow.", "With spin–orbit coupling a gap in r²SCAN+rVV10 is usually too narrow, so it needn't be nearer the real one than the gap without."], "structure": {"cell": {"a": 6.538, "c": 12.842}, "sites": [["Mg", "4a", 0, 0, 0], ["Sn", "4b", 0, 0, 0.5], ["Sb", "8d", 0.249, 0.25, 0.125]], "relaxed_in": "r²SCAN+rVV10", "starting_structure": "a calculated one, made by putting other elements into a structure from the Materials Project or the Crystallography Open Database and relaxing it with the learned potential PET-OMat"}, "values": {"conductivity_W_per_m_K": 3.3, "conductivity_by_axis_W_per_m_K": {"a": 3.3, "b": 3.3, "c": 3.4}, "isotopically_pure_conductivity_W_per_m_K": 3.4, "conductivity_in_100_nm_grains_W_per_m_K": 1.6, "frequency_below_which_heat_is_carried_in_100_nm_grains_cm-1": {"50%": 34, "90%": 77}, "percent_of_heat_by_the_lowest_three_branches_in_100_nm_grains": 67, "lattice_thermal_diffusivity_mm2_per_s": 2.8, "isochoric_heat_capacity_MJ_per_m3_K": 1.19, "heat_carriers": {"median_free_path_nm": 140, "median_speed_km_per_s": 1.8, "median_lifetime_ps": 61, "percent_of_heat_capacity_that_carries_half_the_heat": 0.56}, "frequency_below_which_heat_is_carried_cm-1": {"50%": 25, "90%": 58}, "percent_of_heat_by_frequency_cm-1": {"0 to 10": 6, "10 to 20": 31, "20 to 30": 28, "30 to 40": 17, "40 to 50": 5, "50 to 60": 4, "60 to 70": 3, "70 to 80": 2, "over 80": 4}, "percent_of_heat_by_branch": {"1": 31, "2": 34, "3": 18, "4": 3, "5": 2, "6": 2, "7 to 24": 10}, "modes_that_carry_the_most_heat": [{"branch": 1, "at": "q = (1/11, 0, 0)", "equivalent_wavevectors": 4, "frequency_cm-1": 9, "speed_km_per_s": 2.0, "lifetime_ps": 420, "percent_of_heat": 4.7}, {"branch": 2, "at": "q = (1/11, 0, 1/5)", "equivalent_wavevectors": 8, "frequency_cm-1": 15, "speed_km_per_s": 2.1, "lifetime_ps": 200, "percent_of_heat": 4.5}, {"branch": 3, "at": "q = (1/11, 0, 1/5)", "equivalent_wavevectors": 8, "frequency_cm-1": 26, "speed_km_per_s": 3.6, "lifetime_ps": 61, "percent_of_heat": 3.9}, {"branch": 2, "at": "q = (1/11, 0, 0)", "equivalent_wavevectors": 4, "frequency_cm-1": 11, "speed_km_per_s": 2.2, "lifetime_ps": 290, "percent_of_heat": 3.7}, {"branch": 3, "at": "q = (1/11, 0, 0)", "equivalent_wavevectors": 4, "frequency_cm-1": 16, "speed_km_per_s": 3.5, "lifetime_ps": 110, "percent_of_heat": 3.6}, {"branch": 3, "at": "q = (1/11, 1/11, 0)", "equivalent_wavevectors": 4, "frequency_cm-1": 25, "speed_km_per_s": 3.6, "lifetime_ps": 87, "percent_of_heat": 2.6}, {"branch": 3, "at": "q = (1/11, 1/11, 1/5)", "equivalent_wavevectors": 8, "frequency_cm-1": 33, "speed_km_per_s": 3.6, "lifetime_ps": 40, "percent_of_heat": 2.2}, {"branch": 2, "at": "q = (1/11, 1/11, 0)", "equivalent_wavevectors": 4, "frequency_cm-1": 15, "speed_km_per_s": 2.2, "lifetime_ps": 190, "percent_of_heat": 2.1}], "heat_capacity_weighted_anharmonic_linewidth_percent_of_frequency": 2.6, "that_linewidth_without_four_phonon_scattering_percent": 1.2, "cubic_forces_at_classical_thermal_displacements_percent_of_harmonic": 28, "four_phonon_percent_of_heat_carrying_phonons_scattering": 30, "tunnelling_percent_of_conductivity": 3}, "ground_state": {"method": "r²SCAN+rVV10", "program": "dft", "energy_above_hull_meV_per_atom": 22, "magnetic_order": "none"}, "notes_on_the_results": {"notes": ["The conductivity would be 51% higher without four-phonon scattering, and unchanged in the relaxation-time approximation.", "Our own correction for the longest sound waves, which phono3py's mesh samples poorly, gives 14% of the conductivity.", "Tunnelling isn't calculated again for the mean values without four-phonon scattering, with one isotope of each element and in grains, but is held at 0.09 W/(m K).", "By the fitted force constants, the lowest optical mode at Γ is 42 cm⁻¹, moving the atoms mostly perpendicular to c, with 67% of its kinetic energy on Sb and 24% on Sn; and the lowest mode of the waves that double the cell, at q = (1/2, 1/2, 0), is 32 cm⁻¹, moving the atoms mostly perpendicular to c, with 64% of its kinetic energy on Sb and 28% on Sn. Under 40 cm⁻¹ the fit can be off by tens of cm⁻¹, and can hide a weak instability.", "A separate calculation of its harmonic spectrum, by frozen waves, found no imaginary mode at its own wavevectors."]}, "run_times": {"this_property": ["Drawing of randomly displaced supercells: 1 s on 4 vCPUs (AMD EPYC).", "r²SCAN+rVV10 single point, 110 runs: from 8 s (32 atoms, 2×2×2 k-mesh) to 53 s (40 atoms, 9 k-points) on 16 vCPUs, summing to 28 min.", "r²SCAN+rVV10 single point, 34 runs: from 14 s (24 atoms, 6 k-points) to 29 s (24 atoms, 2×2×2 k-mesh) on 4 vCPUs (AMD EPYC), summing to 11 min.", "r²SCAN DFPT permittivity and Born charges with their ground state (8 atoms, 75 k-points, further k-points of its own for the field's response): 1.8 min on 4 vCPUs (Intel Xeon 6975P-C).", "phono3py and FourPhonon, phonon Boltzmann transport with three-phonon scattering and randomly sampled four-phonon processes, after a fit of force constants to given forces (8 atoms, 1,210 three-phonon q-points): 2.1 min on 16 vCPUs (AMD EPYC).", "Together these used 9.0 vCPU-hours."]}}